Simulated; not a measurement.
{"formula": "Sr2CrOsO6", "space_group": "R-3", "property": "lattice thermal conductivity", "of": {"temperature_K": 300}, "method": {"name": "the phonons' Boltzmann equation with three-phonon, four-phonon and isotope scattering but none by spins, and wave-like tunnelling between branches, on forces from r²SCAN+U", "program": "The DFT code, phono3py 4.13 and FourPhonon 1.3, with our own scripts for the force constants", "known_error": "In our test of r²SCAN near 300 K on 44 crystals that are bonded in three dimensions, it lay typically 13% above single crystals' measured values and 50% above polycrystals', and one in ten was off by a factor of 2. None of those was a metal or a magnet, or held hydrogen."}, "notes": ["The crystal is taken as perfectly ordered, and any mixing of its elements on one kind of site, as in a solid solution, would usually lower the conductivity, and greatly if their masses differ widely.", "The conductivity is a mean over directions, for the perfect lattice as it is at 0 K, whether or not that survives to this temperature.", "The force constants were fitted to the forces in 142 randomly displaced supercells, with Born charges found by perturbation theory with PBEsol+U, on the crystal as relaxed in that, with a U of 2.8 eV on Cr and 2.5 eV on Os.", "The forces are those of the ferrimagnetic state that was calculated, at 0 K. Heat that the spins carry is left out, and so is their scattering of phonons. That scattering would lower the lattice's part, above all where the spins are disordered. In our test at 300 K, MnF₂, MnO and MnTe, and NiO and Fe₂O₃ with a U, came out at 0.7 to 1.4 times their measured conductivities, but Cr₂O₃ at 3.4 times.", "The strongest bonds set the cubic forces' share, which says little of a loosely held atom.", "The carriers' medians are weighted by the heat that each mode carries, and that of the free path needn't be the product of the other two. These medians follow whichever modes still carry the heat, so more scattering can raise them.", "Branches are counted from the lowest at each wavevector.", "The phonons' mesh has 1,215 wavevectors, and a listed mode's share of the heat is that of all its equivalent wavevectors together. The modes nearest Γ also stand for the longer waves that the mesh misses, so their shares, and those of the lowest frequencies, depend on the mesh. The four-phonon rates are sampled at random, so the lifetime and share of a mode that is scattered mostly that way can be far off.", "Tunnelling between branches is in the conductivity, and is left out of the shares of the heat and of the medians.", "The heat capacity and the diffusivity too are the vibrations' alone.", "Wavevectors q are in the reciprocal axes of the conventional cell.", "The values leave out spin–orbit coupling.", "The remaining notes are on the crystal's structure and ground state.", "With spin–orbit coupling a gap in r²SCAN+U is usually too narrow, so it needn't be nearer the real one than the gap without.", "The magnetic orders were compared without spin–orbit coupling, which is strong on Os, and can change which is lowest.", "r²SCAN+U can choose the wrong magnetic order, or give one to a crystal that really has none."], "caution": "The crystal's structure or ground state is in some doubt; see the notes after the results.", "values": {"conductivity_W_per_m_K": 3.7, "conductivity_by_axis_W_per_m_K": {"a": 3.6, "b": 3.6, "c": 3.9}, "isotopically_pure_conductivity_W_per_m_K": 3.7, "conductivity_in_100_nm_grains_W_per_m_K": 3.3, "conductivity_by_axis_within_one_100_nm_grain_W_per_m_K": {"a": 3.2, "b": 3.2, "c": 3.5}, "frequency_below_which_heat_is_carried_in_100_nm_grains_cm-1": {"50%": 103, "90%": 313}, "percent_of_heat_by_the_lowest_three_branches_in_100_nm_grains": 51, "lattice_thermal_diffusivity_mm2_per_s": 1.3, "isochoric_heat_capacity_MJ_per_m3_K": 2.76, "heat_carriers": {"median_free_path_nm": 5.2, "median_speed_km_per_s": 2.7, "median_lifetime_ps": 2.5, "percent_of_heat_capacity_that_carries_half_the_heat": 4.7}, "frequency_below_which_heat_is_carried_cm-1": {"50%": 96, "90%": 302}, "percent_of_heat_by_frequency_cm-1": {"0 to 50": 14, "50 to 100": 38, "100 to 150": 13, "150 to 200": 14, "200 to 250": 6, "250 to 300": 5, "300 to 350": 4, "350 to 400": 2, "over 400": 4}, "percent_of_heat_by_branch": {"1": 18, "2": 26, "3": 11, "4": 4, "5": 3, "6": 1, "7 to 30": 37}, "modes_that_carry_the_most_heat": [{"branch": 2, "at": "q = (0, 1/9, 1/5)", "equivalent_wavevectors": 6, "frequency_cm-1": 33, "speed_km_per_s": 3.6, "lifetime_ps": 20, "percent_of_heat": 2.3}, {"branch": 3, "at": "q = (1/9, 0, 1/5)", "equivalent_wavevectors": 6, "frequency_cm-1": 60, "speed_km_per_s": 6.3, "lifetime_ps": 5.5, "percent_of_heat": 1.9}, {"branch": 2, "at": "q = (1/9, 0, 0)", "equivalent_wavevectors": 6, "frequency_cm-1": 28, "speed_km_per_s": 3.8, "lifetime_ps": 7.1, "percent_of_heat": 1.1}, {"branch": 1, "at": "q = (1/9, 0, 0)", "equivalent_wavevectors": 6, "frequency_cm-1": 25, "speed_km_per_s": 3.7, "lifetime_ps": 7.2, "percent_of_heat": 1.1}, {"branch": 2, "at": "q = (1/9, 0, 1/5)", "equivalent_wavevectors": 6, "frequency_cm-1": 32, "speed_km_per_s": 3.6, "lifetime_ps": 8.8, "percent_of_heat": 1.1}, {"branch": 3, "at": "q = (0, 0, 1/5)", "equivalent_wavevectors": 2, "frequency_cm-1": 31, "speed_km_per_s": 6.3, "lifetime_ps": 9.9, "percent_of_heat": 0.9}, {"branch": 3, "at": "q = (1/9, 0, 0)", "equivalent_wavevectors": 6, "frequency_cm-1": 46, "speed_km_per_s": 5.8, "lifetime_ps": 2.4, "percent_of_heat": 0.9}, {"branch": 2, "at": "q = (0, 1/9, 2/5)", "equivalent_wavevectors": 6, "frequency_cm-1": 46, "speed_km_per_s": 3.5, "lifetime_ps": 11, "percent_of_heat": 0.9}], "heat_capacity_weighted_anharmonic_linewidth_percent_of_frequency": 2.5, "cubic_forces_at_classical_thermal_displacements_percent_of_harmonic": 15, "four_phonon_percent_of_heat_carrying_phonons_scattering": 18, "tunnelling_percent_of_conductivity": 10}, "structure": {"cell": {"a": 5.535, "c": 13.459}, "sites": [["Sr", "6c", 0, 0, 0.2499], ["Cr", "3a", 0, 0, 0], ["Os", "3b", 0, 0, 0.5], ["O", "18f", 0.001, 0.4666, 0.2498]], "relaxed_in": "r²SCAN+U (U = 1 eV on Cr)", "starting_structure": "a calculated one from the Materials Project"}, "ground_state": {"method": "r²SCAN+U", "program": "dft", "energy_above_hull_meV_per_atom": 0, "magnetic_order": "ferrimagnetic"}, "notes_on_the_results": {"notes": ["The conductivity would be 26% higher without four-phonon scattering, and 4% lower in the relaxation-time approximation.", "Our own correction for the longest sound waves, which phono3py's mesh samples poorly, gives 5% of the conductivity.", "The grains' walls are taken to scatter every phonon. The conductivity in grains includes 0.38 W/(m K) of tunnelling, which was calculated again with the walls' scattering added to the modes' widths. The values by axis within one grain include tunnelling.", "Tunnelling isn't calculated again for the mean values without four-phonon scattering and with one isotope of each element, but is held at 0.38 W/(m K).", "By the fitted force constants, the lowest optical mode at Γ is 50 cm⁻¹, with 97% of its kinetic energy on O; and the lowest mode of the waves that double the cell, at q = (0, 1/2, 1), is 63 cm⁻¹, with 66% of its kinetic energy on O and 34% on Sr. A mode can be low because its atoms are heavy, so these shares needn't show which atom is held most loosely. But a separate calculation by frozen waves gave 40 cm⁻¹ for the lowest optical mode at Γ. So at least one of the two calculations is off there, and the conductivity may be too.", "A separate calculation of its harmonic spectrum, by frozen waves, found no imaginary mode at its own wavevectors.", "The remaining notes are on the crystal's structure and ground state.", "The crystal has moments on Os, which has no U, and in our tests on such compounds the gap in r²SCAN+U was typically a third of HSE06's."]}, "run_times": {"this_property": ["Drawing of randomly displaced supercells: 2 s on 4 vCPUs (AMD EPYC).", "r²SCAN+U single point, 146 runs (spin-polarised): from 10 s (50 atoms, 9 k-points) to 37 s (50 atoms, 25 k-points) on 16 vCPUs (AMD EPYC), summing to 42 min.", "PBEsol+U single point, 3 runs (10 atoms, spin-polarised): from 8 s (4×4×4 k-mesh) to 22 s (400 k-points) on 4 vCPUs (AMD EPYC), summing to 39 s.", "PBEsol+U relaxation (10 atoms, 162 k-points, spin-polarised, 5 steps): 9 s on 16 vCPUs (AMD EPYC).", "PBEsol+U single point with band energies (10 atoms, 7×7×7 k-mesh, bands at 175 k-points, spin-polarised): 14 s on 16 vCPUs (AMD EPYC).", "PBEsol+U single point with band energies (10 atoms, 7×7×7 k-mesh, bands at 7 k-points, spin-polarised): 8 s on 4 vCPUs (AMD EPYC).", "PBEsol+U DFPT permittivity and Born charges with their ground state (10 atoms, 6×6×6 k-mesh, further k-points of its own for the field's response, spin-polarised): 25 s on 16 vCPUs (AMD EPYC).", "phono3py and FourPhonon, phonon Boltzmann transport with three-phonon scattering and randomly sampled four-phonon processes, after a fit of force constants to given forces (10 atoms, 1,215 three-phonon q-points): 5.5 min on 16 vCPUs (AMD EPYC).", "Together these used 13 vCPU-hours."]}}